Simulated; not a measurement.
{"formula": "HoMoB4", "space_group": "Pbam", "property": "point defect", "of": {"defect": "interstitial H"}, "method": {"name": "DD-RSH-CAM supercell at one k-point, with the atoms held where r²SCAN left them after a search in PBEsol, and corrected for its size", "program": "VASP 6.6.1, with our DFT code for the band gap and the permittivities, and pydefect 0.10.1 for the correction", "known_error": "Hydrogen's levels were 0.13 eV from measured ones on average in eight semiconductors."}, "notes": ["Only its likeliest places were calculated, so a lower one may have been missed. Only the nearest neighbours are listed, so longer bonds may be left out.", "A shallow level's depth isn't the hybrid's own, since the model takes its mass and permittivity from the study in r²SCAN.", "The remaining notes are on the crystal's structure and ground state.", "Ho is calculated as trivalent, with its 4f electrons held in the core, so their moment and levels are left out. Its PAW file is pslibrary's, regenerated with an added f projector that was set by agreement with VASP.", "In an intermetallic compound, boride, carbide or silicide of a transition metal, the gap in r²SCAN can be too wide as well as too narrow."], "caution": "Some of these results are doubtful; see the notes after them.", "values": {"host_band_gap_eV": 0.37, "stable_charges": [1, 0], "transition_levels": [{"charges": "+1/0", "above_valence_band_eV": 0.37, "below_conduction_band_eV": 0.0, "kind": "shallow donor"}]}, "structure": {"cell": {"a": 6.003, "b": 11.597, "c": 3.609}, "sites": [["Ho", "4g", 0.1274, 0.1494, 0], ["Mo", "4g", 0.129, 0.4168, 0], ["B", "4h", 0.0238, 0.6937, 0.5], ["B", "4h", 0.1142, 0.5476, 0.5], ["B", "4h", 0.1333, 0.9682, 0.5], ["B", "4h", 0.2132, 0.8139, 0.5]], "relaxed_in": "r²SCAN", "starting_structure": "a calculated one from the Materials Project"}, "ground_state": {"method": "r²SCAN", "program": "our DFT code", "energy_above_hull_meV_per_atom": 0, "magnetic_order_without_4f_moments": "none"}, "notes_on_the_results": {"notes": ["Charges from +1 to −1 were calculated, in a supercell of 96 atoms whose images lie 9.4 Å apart. There, at one mean-value k-point, away from Γ, VASP relaxed ten defect structures with PBEsol, and then, with r²SCAN, the best at each charge that the defect held. A relaxation stops, often at its first step in the second functional, once it is predicted to gain under 4 meV more in the first or 8 meV in the second, and that gain is counted. One that runs out of steps may have up to 50 meV left. The size correction (after Kumagai and Oba) uses a static permittivity of 29 to 35 by axis, from our DFT code's perturbation theory with r²SCAN. That functional gives this crystal a direct gap of only 0.46 eV, so the permittivity is a rough one, from a coarse k-mesh that avoids the points of high symmetry.", "VASP then ran DD-RSH-CAM on two of the defect's structures and on the perfect cell, with the atoms held. Those are the states that were stable in r²SCAN or might become so, and the hybrid hasn't tested any other charge. The valence-band top is the perfect cell's highest level, moved by r²SCAN's step from its k-point to the true top, and the gap of 0.4 eV is DD-RSH-CAM's by our DFT code. The 4f electrons of Ho are held in the core, so any band edge, level or trapping that they would bring is left out. DD-RSH-CAM's share of exact exchange falls from 100% at short range to 3% at long range, which is the inverse of the crystal's electronic permittivity, and is half way between at 0.3 Å. Where a band edge is made of d levels whose shell isn't full, DD-RSH-CAM's gap can be far too wide: by 1 to 3 eV in the monoxides from MnO to NiO (Liu et al., 2020, J. Phys.: Condens. Matter 32, 015502). In our tests it is 0.7 eV too wide in TiO₂, whose shell is empty, and in LiCoO₂, whose cobalt has no moment, it is 6.5 eV where HSE06 gives 4.2.", "As the Fermi level rises through the gap, the defect's charge goes from +1 to 0. (+1/0) is shallow: no deeper state of its electron was found, and a hydrogen-like model with a calculated band mass of 0.49 free-electron masses binds it by under 0.01 eV. No negative state was found to be stable in the gap.", "Counting from the valence-band top, the study from r²SCAN's energies, in HSE06's gap of 0.5 eV, has (+1/0) shallow, under 0.01 eV from the conduction-band bottom by a hydrogen-like model.", "At a charge of +1, it has 1 Mo at 1.69 Å and 2 B at 1.84 to 1.88 Å."]}, "run_times": {"this_property": ["Our DFT code, r²SCAN DFPT permittivity and Born charges with their ground state, 2 runs (24 atoms): 70 s (30 k-points) and 6.8 min (162 k-points, 320-point k-mesh for the field's response in a reduced basis) on 16 vCPUs (AMD EPYC).", "Our DFT code, RPA@r²SCAN dielectric matrix at one q-point with its ground state (24 atoms, 4 k-points, 1,048 empty bands, 150 eV screening cutoff): 54 s on 16 vCPUs (Intel Xeon).", "Our DFT code, DD-RSH-CAM single point (24 atoms, 64 k-points): 94 s on 16 vCPUs (AMD EPYC).", "Our DFT code, DD-RSH-CAM's screened stand-in single point with band energies (24 atoms, 64 k-points, bands at 6 k-points): 7.2 min on 16 vCPUs (Intel Xeon).", "Our DFT code, r²SCAN single point (24 atoms, 32 k-points): 18 s on 4 vCPUs (Intel Xeon).", "Our DFT code, HSE06 single point with band energies (24 atoms, 64 k-points, bands at 6 k-points): 5.6 min on 16 vCPUs (Intel Xeon).", "Our DFT code, r²SCAN single point with band energies (24 atoms, 72 k-points, bands at 4 k-points): 20 s on 4 vCPUs (Intel Xeon).", "Our DFT code, r²SCAN DFPT Γ-point phonons with their ground state (24 atoms, 30 k-points): 23 min on 16 vCPUs (Intel Xeon).", "pydefect, finite-size charge corrections, 11 runs: 2 to 3 s each on 4 vCPUs, summing to 24 s.", "Its runs, timed or not, include those on the perfect crystal, and the semilocal search for the defect's structures."]}}